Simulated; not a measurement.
{"formula": "GdInO3", "space_group": "Pnma", "property": "electronic permittivity and Born charges", "method": {"name": "HSE06 perturbation theory, with the ions held, on the structure from r²SCAN, in its magnetic order", "program": "dft", "known_error": "In our tests of HSE06 on 15 magnetic insulators, beside four in which it gave no value or didn't finish, the electronic permittivity was typically 6% from the measured one, and no crystal's mean error was much over 10%, except in two compounds of Eu, whose values were 20 and 51% too high."}, "notes": ["The indices and the reflectance, at normal incidence, hold well below the gap and above the vibrations, and the polarisability is by Clausius and Mossotti's relation. A single permittivity is a mean over directions, and the single index and the reflectance follow from the mean electronic permittivity. The principal indices are listed lowest first, and the birefringence is their spread.", "Tensors have x along a and y in the plane of a and b, and a Born tensor is that of the atom at its site's listed position, with a row for each direction of the field. An element's sites are numbered in the structure's order.", "The structure's stability wasn't tested in HSE06.", "The remaining notes are on the crystal's structure and ground state.", "The gap in r²SCAN is typically 20 to 30% too narrow, by our tests.", "r²SCAN can choose the wrong magnetic order, or give one to a crystal that really has none."], "caution": "The crystal's structure or ground state is in some doubt; see the notes after the results.", "structure": {"cell": {"a": 5.863, "b": 8.125, "c": 5.542}, "sites": [["Gd", "4c", 0.0637, 0.25, 0.4786], ["In", "4a", 0, 0, 0], ["O", "4c", 0.4379, 0.25, 0.6361], ["O", "8d", 0.1919, 0.5704, 0.6879]], "relaxed_in": "r²SCAN", "starting_structure": "a guess, made by putting other elements into a known structure and scaling its cell"}, "values": {"electronic_permittivity": 4.15, "refractive_index": 2.04, "principal_refractive_indices": [2.01, 2.049, 2.054], "birefringence": 0.044, "reflectance_below_the_gap": 0.117, "electronic_polarisability_Å3_per_formula_unit": 8.07, "electronic_permittivity_tensor": [[4.22, 0, 0], [0, 4.04, 0], [0, 0, 4.2]], "born_charges_e": [{"site": "Gd", "mean": 3.89, "tensor": [[4.12, 0, 0.14], [0, 3.49, 0], [0.24, 0, 4.06]]}, {"site": "In", "mean": 3.38, "tensor": [[3.42, -0.09, 0.09], [-0.09, 3.38, -0.01], [0.14, 0.14, 3.35]]}, {"site": "O1", "mean": -2.46, "tensor": [[-2.23, 0, -0.54], [0, -2.44, 0], [-0.51, 0, -2.7]]}, {"site": "O2", "mean": -2.41, "tensor": [[-2.66, 0.22, 0.05], [0.26, -2.21, 0], [0.03, -0.01, -2.35]]}]}, "ground_state": {"method": "r²SCAN", "program": "dft", "energy_above_hull_meV_per_atom": 26, "magnetic_order": "antiferromagnetic", "kind_of_order_is_decided_in_this_method": false}, "notes_on_the_results": {"notes": ["The field's k-mesh was a little too coarse. So HSE06's response is corrected by half of the change that PBEsol shows from that mesh to a converged one, since HSE06's electronic permittivity changed by about that share in our tests. Uncorrected, the mean electronic permittivity is 4.12.", "The remaining notes are on the crystal's structure and ground state.", "The crystal lies 26 meV per atom above another structure of this formula, a measured one (COD 7237332) in space group P6_3cm.", "The magnetic order is undecided, since the lowest states are too close to rank with confidence."]}, "run_times": {"this_property": ["HSE06 single point (20 atoms, 12 k-points, spin-polarised): 36 s on 16 vCPUs (AMD EPYC).", "HSE06 DFPT permittivity and Born charges with their ground state (20 atoms, 12 k-points, spin-polarised): 19 min on 16 vCPUs (AMD EPYC).", "PBEsol single point, 2 runs (20 atoms, spin-polarised): 20 s (36 k-points) and 70 s (150 k-points) on 4 vCPUs (AMD EPYC).", "PBEsol single point with band energies, 2 runs (20 atoms, 150 k-points, spin-polarised): 25 s (bands at 4 k-points) and 37 s (bands at 72 k-points) on 16 vCPUs (AMD EPYC).", "PBEsol DFPT permittivity and Born charges with their ground state, 2 runs (20 atoms, spin-polarised): 60 s (12 k-points) and 4.5 min (72 k-points, 288-point k-mesh for the field's response in a reduced basis) on 16 vCPUs (AMD EPYC).", "Together these used 7.1 vCPU-hours."]}}